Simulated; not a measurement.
{"formula": "Sr2DyNbO6", "space_group": "P2_1/c", "property": "point defect", "of": {"defect": "F on O's site", "site": ["O", "4e", 0.1837, 0.0243, 0.2654]}, "method": {"name": "HSE06 supercell at one k-point, with the atoms held where r²SCAN left them after a search in PBEsol, and corrected for its size", "program": "VASP 6.6.1, with our DFT code for the band gap and the permittivities, and pydefect 0.10.1 for the correction"}, "notes": ["Charges from +1 to −1 were calculated, in a supercell of 80 atoms whose images lie 11.6 Å apart. There, at one mean-value k-point, away from Γ, VASP relaxed twelve defect structures with PBEsol, and then, with r²SCAN, the best at each charge that the defect held. A relaxation stops, often at its first step in the second functional, once it is predicted to gain under 4 meV more in the first or 8 meV in the second, and that gain is counted. One that runs out of steps may have up to 50 meV left. The size correction (after Kumagai and Oba) uses a static permittivity of 29 to 35 by axis. Of three sites it is on the one that is lowest at a charge of +1, by 0.03 and 0.08 eV in PBEsol. Its other charges were started only there, and on another site its levels may differ.", "Only the nearest neighbours are listed, so longer bonds may be left out.", "In such a compound of Nb, HSE06's gap may be too wide as well as too narrow, and the levels' depths err with it.", "The remaining notes are on the crystal's structure and ground state.", "Dy is calculated as trivalent, with its 4f electrons held in the core, so their moment and levels are left out. Its PAW file is pslibrary's, regenerated with an added f projector that was set by agreement with VASP.", "The gap in r²SCAN is usually too narrow, but the 4f levels that are left out, above all Pr's and Tb's, can really lie inside a wide gap, and make the real one narrower still."], "caution": "Some of these results are doubtful; see the notes after them.", "values": {"host_band_gap_eV": 4.87, "stable_charges": [1, 0], "further_charges_may_be_stable": true, "transition_levels": [{"charges": "+1/0", "above_valence_band_eV": 4.49, "below_conduction_band_eV": 0.38}]}, "structure": {"cell": {"a": 5.806, "b": 5.887, "c": 10.067, "beta": 125.01}, "sites": [["Sr", "4e", 0.2583, 0.0375, 0.7496], ["Dy", "2a", 0, 0, 0], ["Nb", "2d", 0.5, 0, 0.5], ["O", "4e", 0.1837, 0.0243, 0.2654], ["O", "4e", 0.2676, 0.6968, 0.0416], ["O", "4e", 0.351, 0.2253, 0.0453]], "relaxed_in": "r²SCAN", "starting_structure": "a calculated one from the Open Quantum Materials Database"}, "ground_state": {"method": "r²SCAN", "program": "our DFT code", "energy_above_hull_meV_per_atom": 0, "magnetic_order_without_4f_moments": "none"}, "notes_on_the_results": {"notes": ["VASP then ran HSE06 on two of the defect's structures and on the perfect cell, with the atoms held. Those are the states that were stable in r²SCAN or might become so, and the hybrid hasn't tested any other charge. The valence-band top is the perfect cell's highest level, moved by r²SCAN's step from its k-point to the true top, and the gap of 4.9 eV is HSE06's by our DFT code. The 4f electrons of Dy are held in the core, so any band edge, level or trapping that they would bring is left out.", "As the Fermi level rises through the gap, the defect's charge goes from +1 to 0. (+1/0) lies 4.49 eV above the valence-band top and 0.38 eV below the conduction-band bottom. No negative state was found to be stable in the gap (but no starting structure put a second electron into the first one's distortion).", "Counting from the valence-band top, the study from r²SCAN's energies, in the same gap, has (+1/0) at 4.22 eV. That study's energy at a charge of 0 isn't plain r²SCAN's, whose self-interaction tends to spread a carrier. The trapped electron's energy is taken from its orbital, as calculated in the same structure without that carrier.", "At a charge of +1, it has 1 Dy at 2.28 Å, 1 Nb at 2.30 Å and 2 Sr at 2.49 to 2.66 Å, where O had 1 Nb at 2.00 Å, 1 Dy at 2.24 Å and 2 Sr at 2.51 to 2.64 Å. At a charge of 0, with one unpaired electron and 84% of the atoms' spin on one Nb, it has 1 Dy at 2.27 Å, 1 Nb at 2.27 Å and 2 Sr at 2.48 to 2.63 Å, where O had 1 Nb at 2.00 Å, 1 Dy at 2.24 Å and 2 Sr at 2.51 to 2.64 Å.", "With self-interaction taken out, the study in r²SCAN traps an electron 0.65 eV from the conduction-band bottom, at a charge of 0. Methods can differ by half an eV or more on such a carrier, even on one structure.", "At a charge of −1 the extra electrons spread widely from each of the search's usual starting structures that settled in PBEsol, whose conduction band lies too low. So four distorted starting structures were relaxed again at a k-point where that band lies 0.14 eV higher. None gave a settled structure with those electrons localised in the gap. A DX centre isn't ruled out."], "on_the_method": {"known_error": "Twenty donors' levels were 0.13 eV from measured ones on average, but the eight deeper than 0.1 eV were 0.3 off and the worst 1.2."}}, "run_times": {"this_property": ["Our DFT code, r²SCAN single point (20 atoms, 36 k-points): 15 s on 4 vCPUs (AMD EPYC).", "Our DFT code, HSE06 single point with band energies (20 atoms, 24 k-points, bands at 5 k-points): 1.9 min on 16 vCPUs (AMD EPYC).", "Our DFT code, r²SCAN single point with band energies (20 atoms, 64 k-points, bands at 4 k-points): 21 s on 4 vCPUs (AMD EPYC).", "Our DFT code, r²SCAN DFPT Γ-point phonons, permittivity and Born charges with their ground state (20 atoms, 36 k-points, 144-point k-mesh for the field's response in a reduced basis): 8.5 min on 16 vCPUs (AMD EPYC).", "pydefect, finite-size charge corrections, 15 runs: 2 to 3 s each on 4 vCPUs, summing to 38 s.", "Its runs, timed or not, include those on the perfect crystal, and the semilocal search for the defect's structures."]}}